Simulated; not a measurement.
{"formula": "Ca2CuO3", "space_group": "Immm", "property": "the elastic constants, and the bulk, shear and Young's moduli", "method": {"name": "small strains, starting from the crystal as relaxed in optB86b-vdW", "program": "VASP 6.6.1", "run_in": "optB86b-vdW", "as_run": ["VASP strained the relaxed crystal, in optB86b-vdW."], "by_quantity": ["bulk modulus: optB86b-vdW, Hill's mean"], "in_general": "The cell is strained slightly along each independent direction, its atoms are relaxed, and the elastic constants are read from the stresses, in the ground state's own method and magnetic order. The moduli are Hill's means for a dense polycrystal at 0 K. They say how a perfect crystal gives at first, and nothing of when it yields or breaks. Our DFT code, VASP or ABINIT gives the forces and stresses, and our own scripts fit the constants to them. Outside our DFT code they also relax the atoms, and they correct VASP's stress for its cutoff."}, "notes": ["VASP strained the relaxed crystal, in optB86b-vdW."], "values": {"bulk_modulus_in_GPa": 120, "shear_modulus_in_GPa": 68, "Young's_modulus_in_GPa": 171}, "structure": {"cell": {"a": 3.236, "b": 3.799, "c": 12.103}, "sites": [["Ca", "4i", 0, 0, 0.3509], ["Cu", "2a", 0, 0, 0], ["O", "2d", 0.5, 0, 0.5], ["O", "4i", 0, 0, 0.1609]], "relaxed_in": "optB86b-vdW", "starting_structure": "a measured one from the Crystallography Open Database"}, "notes_on_the_results": {"notes": ["Elastic constants in GPa (atoms relaxed under strains of about 1%, x along a and y in the plane of a and b, averaged over magnetic domains): C₁₁ = 185, C₁₂ = 35.7, C₁₃ = 48.4, C₂₂ = 266, C₂₃ = 118, C₃₃ = 272, C₄₄ = 104, C₅₅ = 46.3, C₆₆ = 40.3.", "A polycrystal, by Hill's mean: bulk modulus 120 GPa, shear modulus 67.5 GPa, Young's modulus 171 GPa, Poisson's ratio 0.26."]}, "run_times": {"this_calculation": ["The learned potential PET-OMat, finite-difference Hessian to precondition DFT's relaxation, 9 runs (12 atoms): 10 to 12 s each on 4 vCPUs (AMD EPYC), summing to 1.7 min.", "VASP, optB86b-vdW relaxation in a fixed cell for the elastic constants, 9 runs (12 atoms, 12×12×12 k-mesh, spin-polarised): from 56 min (2 steps) to 3.5 h (3 steps) on 16 vCPUs, summing to 15 h.", "Together these used 245 vCPU-hours."]}}